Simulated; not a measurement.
{"material": "amorphous Si₈₈C₁₂ at 2.257 g/cm³", "family": "covalent amorphous films", "design": {"base": "Si", "second": "C", "second_percent": 12, "third": null, "third_percent": 0, "fourth": null, "fourth_percent": 0, "packing": 95}, "nominal_atomic_percent": {"C": 12.0, "Si": 88.0}, "method": "Learned potentials (NEPs) cooled 6 melts of about 100 atoms (starting temperature 2700 to 3200 K) at 6 to 95 K/ps, at the design's density. Of several coolings of each, the amorphous one of lowest energy was annealed by the learned potential PET-MAD. The amorphous ones were 6 from the NEP fitted to PBEsol. r²SCAN+rVV10 then relaxed each glass's atoms at 0 K. Springs hindered gas molecules from forming while it was hot, and where there is Si they also hinder any O from bonding to C or H. The density is an input. So fast a quench leaves far more dangling bonds than a real film has, and the composition may really crystallise or unmix. VASP then calculated the cells in r²SCAN+rVV10 at one k-point, without spin. A cell counts as relaxed if no force is over 0.15 eV/Å. A learned potential proposes how the ions follow a strain or a field, and directions in which it slides are pinned. That can leave one cell's modulus a fifth too high. The moduli are Voigt's averages, an upper bound. Neighbours are counted within 0.4 Å of the sum of their covalent radii but not across four-membered rings, and their means are over the atoms other than hydrogen. The mean bond length averages each kind of bond's median, and leaves out bonds to hydrogen. The formation energy is from the elements' crystals and molecules, whose runs had their own cutoff and k-meshes, with no correction. The electrons' responses are plain r²SCAN's. ε∞ and the Born charges are from our DFT code, by perturbation theory on a 6×6×6 mesh, and the ions' part of κ from its r²SCAN+rVV10 forces at one k-point, all with the cells as VASP had relaxed them. VASP's spectrum, of independent electrons on a 2×2×2 mesh, serves only to test each cell's gap and ε∞. No index is given.", "check_against_measurements": {"summary": "Against measurements on deposited films, at their measured densities, this method's mean error, and its root-mean-square error in a change, were: Young's modulus 15% high and 31% (9 cases, and 4 with no value); index 31% high and 76% (10 cases, and 7 with no value); dielectric constant κ 4% low and 23% (13 cases, and 1 with no value). Over amorphous materials of all sorts, they were 1% high and 2% for 50 bond lengths, and 1% high and 13% for 53 coordination numbers. The index did no better than predicting no change. No formation energy or thermal conductivity was compared. Those cases had ε∞, the Born charges and the forces from VASP, so κ with our DFT code's hasn't been compared with measurements.", "properties": {"Young's modulus": {"bar": "missed, with an error in a change of 31%, against a bar of 22% and 143% for predicting no change", "least_change_taken_as_resolved": "37%"}, "dielectric constant κ": {"bar": "missed, with an error in a change of 23%, against a bar of 15% and 40% for predicting no change", "least_change_taken_as_resolved": "27%"}, "mean bond length": {"bar": "missed, with an error in a change of 2.7% among films, against a bar of 2% and 22% for predicting no change", "least_change_taken_as_resolved": "4%"}, "mean coordination number": {"bar": "missed, with an error in a change of 13% (15% among films), against a bar of 10% and 69% for predicting no change", "least_change_taken_as_resolved": "17%"}}, "failed": {"refractive index": "an error in a change of 76%, against a bar of 3.5% and 18% for predicting no change"}}, "density_g_per_cm3": {"mean": 2.257, "standard_error": 0.0, "cells": 6}, "youngs_modulus_gpa": {"mean": 121.311, "standard_error": 1.578, "cells": 6}, "static_dielectric_constant": {"mean": 17.655, "standard_error": 0.392, "cells": 2}, "mean_coordination": {"mean": 3.93, "standard_error": 0.015, "cells": 6}, "mean_bond_length_angstrom": {"mean": 2.284, "standard_error": 0.003, "cells": 6}, "formation_energy_ev_per_atom": {"mean": 0.289, "standard_error": 0.007, "cells": 6}, "pressure_gpa": {"mean": -4.234, "standard_error": 0.345, "cells": 6}, "reuss_lower_bound_on_youngs_modulus_gpa": 119.413, "neighbours": null, "notes_on_the_results": {"why_null": "Values of neighbours that aren't known to be sound are left out.", "remarks": ["Cell 1 gave no response to a field. Its gap in r²SCAN is under 0.25 eV on the spectrum's mesh. Defect levels often inflate such a cell's ε∞, so it has no ε∞ or κ.", "Cell 4 gave no response to a field. Its gap in r²SCAN is under 0.25 eV on the spectrum's mesh. Defect levels often inflate such a cell's ε∞, so it has no ε∞ or κ.", "HSE06's highest filled and lowest empty levels at Γ, which may be a defect's, lie 0.69, 0.66, 1.02, 0.47 eV apart in the cells. It puts the six levels on each side of the gap 0.37 eV further apart, on average, than r²SCAN does."]}, "run_times": ["melt and quenches on learned NEPs in LAMMPS, and an anneal on PET-MAD-S 1.6, 6 runs (100 atoms): 2,027 to 5,238 s each on 4 vCPUs (AMD EPYC, Intel Xeon).", "r²SCAN response to a field in our DFT code, 2 runs (100 atoms): 91 to 97 s each on one H100.", "r²SCAN+rVV10 force constants in our DFT code, along moves proposed by the learned potential PET-MAD-S 1.6, 2 runs (100 atoms): 159 to 199 s each on 8 vCPUs (AMD EPYC)."]}